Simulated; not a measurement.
{"formula": "Ti3SiC2", "space_group": "P6_3/mmc", "property": "lattice thermal conductivity", "of": {"temperature_K": 300}, "method": {"name": "the phonons' Boltzmann equation with three-phonon, four-phonon and isotope scattering but none by electrons, and wave-like tunnelling between branches, on forces from r²SCAN", "program": "The DFT code, phono3py 4.13 and FourPhonon 1.3, with our own scripts for the force constants", "known_error": "In our test on six metals, against the lattice's part in published calculations that have the electrons' scattering, three came within 15% and three were about 2 to 4 times too high, and four carbides and nitrides that we checked for their high values were 4 to 9 times too high."}, "notes": ["The crystal is taken as perfectly ordered, and any mixing of its elements on one kind of site, as in a solid solution, would usually lower the conductivity, and greatly if their masses differ widely.", "The conductivity is a mean over directions, for the perfect lattice as it is at 0 K, whether or not that survives to this temperature.", "The force constants were fitted to the forces in 62 randomly displaced supercells, without the long-range forces of Born charges, which need a gap.", "In r²SCAN the crystal has no gap, or one of under 0.1 eV. Heat that electrons carry, which is most of a good metal's, is left out, and so is their scattering of phonons. In our test, InAs, InSb and black phosphorus, whose calculated gaps are under 0.1 eV, came within 13% of their measured conductivities. Cu, TiC and θ-TaN came within 15% of the lattice's part in published calculations that have that scattering, but W was 4 times as high. Al was about 2 to 3.5 times as high as published even without it.", "The strongest bonds set the cubic forces' share, which says little of a loosely held atom.", "The carriers' medians are weighted by the heat that each mode carries, and that of the free path needn't be the product of the other two. These medians follow whichever modes still carry the heat, so more scattering can raise them.", "Branches are counted from the lowest at each wavevector.", "The phonons' mesh has 675 wavevectors, and a listed mode's share of the heat is that of all its equivalent wavevectors together. The modes nearest Γ also stand for the longer waves that the mesh misses, so their shares, and those of the lowest frequencies, depend on the mesh.", "Tunnelling between branches is in the conductivity, and is left out of the shares of the heat and of the medians. Tunnelling isn't calculated again for any figure in grains, with one isotope or without four-phonon scattering.", "The grains' walls are taken to scatter every phonon.", "The heat capacity and the diffusivity too are the vibrations' alone.", "The supercells' electrons are smeared by 0.2 eV, which weakens any anomaly that comes from the Fermi surface.", "Wavevectors q are in the reciprocal axes of the conventional cell."], "structure": {"cell": {"a": 3.067, "c": 17.68}, "sites": [["Ti", "2a", 0, 0, 0], ["Ti", "4f", "1/3", "2/3", 0.1349], ["Si", "2b", 0, 0, 0.25], ["C", "4f", "1/3", "2/3", 0.5725]], "relaxed_in": "r²SCAN", "starting_structure": "a measured one from the Crystallography Open Database"}, "values": {"conductivity_W_per_m_K": 19, "conductivity_by_axis_W_per_m_K": {"a": 22, "b": 22, "c": 15}, "isotopically_pure_conductivity_W_per_m_K": 20, "conductivity_in_100_nm_grains_W_per_m_K": 10, "lattice_thermal_diffusivity_mm2_per_s": 7.6, "isochoric_heat_capacity_MJ_per_m3_K": 2.55, "heat_carriers": {"median_free_path_nm": 81, "median_speed_km_per_s": 5.0, "median_lifetime_ps": 14, "percent_of_heat_capacity_that_carries_half_the_heat": 0.68}, "frequency_below_which_heat_is_carried_cm-1": {"50%": 94, "90%": 265}, "percent_of_heat_by_frequency_cm-1": {"0 to 50": 9, "50 to 100": 45, "100 to 150": 11, "150 to 200": 11, "200 to 250": 12, "250 to 300": 6, "300 to 350": 4, "over 350": 2}, "percent_of_heat_by_branch": {"1": 18, "2": 17, "3": 17, "4": 4, "5": 11, "6": 6, "7 to 36": 27}, "modes_that_carry_the_most_heat": [{"branch": 3, "at": "q = (1/15, 0, 0)", "equivalent_wavevectors": 6, "frequency_cm-1": 74, "speed_km_per_s": 8.4, "lifetime_ps": 52, "percent_of_heat": 9.6}, {"branch": 1, "at": "q = (1/15, 0, 1/3)", "equivalent_wavevectors": 12, "frequency_cm-1": 56, "speed_km_per_s": 5.0, "lifetime_ps": 58, "percent_of_heat": 6.2}, {"branch": 1, "at": "q = (1/15, 0, 0)", "equivalent_wavevectors": 6, "frequency_cm-1": 46, "speed_km_per_s": 5.4, "lifetime_ps": 75, "percent_of_heat": 5.7}, {"branch": 2, "at": "q = (1/15, 0, 1/3)", "equivalent_wavevectors": 12, "frequency_cm-1": 59, "speed_km_per_s": 5.5, "lifetime_ps": 40, "percent_of_heat": 5.1}, {"branch": 5, "at": "q = (1/15, 0, 1/3)", "equivalent_wavevectors": 12, "frequency_cm-1": 94, "speed_km_per_s": 8.5, "lifetime_ps": 14, "percent_of_heat": 4.2}, {"branch": 2, "at": "q = (1/15, 0, 0)", "equivalent_wavevectors": 6, "frequency_cm-1": 51, "speed_km_per_s": 6.0, "lifetime_ps": 42, "percent_of_heat": 3.9}, {"branch": 3, "at": "q = (0, 0, 1/3)", "equivalent_wavevectors": 2, "frequency_cm-1": 55, "speed_km_per_s": 8.6, "lifetime_ps": 66, "percent_of_heat": 3.5}, {"branch": 3, "at": "q = (1/15, 0, 1/3)", "equivalent_wavevectors": 12, "frequency_cm-1": 81, "speed_km_per_s": 5.1, "lifetime_ps": 30, "percent_of_heat": 2.3}], "heat_capacity_weighted_anharmonic_linewidth_percent_of_frequency": 1.3, "cubic_forces_at_classical_thermal_displacements_percent_of_harmonic": 12, "four_phonon_percent_of_heat_carrying_phonons_scattering": 4, "tunnelling_percent_of_conductivity": 1}, "measured": ["Measured: thermal conductivity 43 W/(m K) (ceramic, approximate typical value).", "Measured: thermal conductivity 43 W/(m K) (312 MAX phase, ceramic, 298 K).", "Measured: thermal conductivity 32.4 W/(m K) (ceramic).", "Measured: thermal conductivity 34 W/(m K) (298 K)."], "ground_state": {"method": "r²SCAN", "program": "dft", "energy_above_hull_meV_per_atom": 0, "magnetic_order": "none"}, "notes_on_the_results": {"notes": ["The conductivity would be 5% higher without four-phonon scattering, and 1% higher in the relaxation-time approximation.", "Our own correction for the longest sound waves, which phono3py's mesh samples poorly, gives 16% of the conductivity.", "A separate calculation of its harmonic spectrum, by frozen waves, found no imaginary mode at its own wavevectors."]}, "run_times": {"this_property": ["Drawing of randomly displaced supercells: 1 s on 4 vCPUs (Intel Xeon).", "r²SCAN single point, 66 runs: from 11 s (36 atoms, 50 k-points) to 2.6 min (60 atoms, 70 k-points) on 16 vCPUs, summing to 40 min.", "phono3py and FourPhonon, phonon Boltzmann transport with three-phonon scattering and randomly sampled four-phonon processes, after a fit of force constants to given forces (12 atoms, 675 three-phonon q-points): 2.7 min on 16 vCPUs (AMD EPYC).", "Together these used 11 vCPU-hours."]}}